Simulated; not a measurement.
{"formula": "PmSnSbO6", "space_group": "P-31c", "property": "relaxed structure and formation energy", "method": {"name": "r²SCAN", "program": "our DFT code", "known_error": "On compounds of trivalent lanthanides with 4f in the core in our tests, it missed measured volumes by 1.5% and five formation enthalpies by 0.1 eV per atom on average. Its competing phases and elements may have used any of our builds. Put on one zero, their energies agreed within 0.13 meV per atom in nine of ten, but about one magnetic run in fifty ended in another state."}, "notes": ["A learned potential took the relaxation's first steps, and DFT finished it. No distortion of lower symmetry was looked for, except any that an order of spins or orbitals brings, so the crystal may be unstable against one.", "The values with spin–orbit coupling rest on a further run, with no atom moved. All the others leave it out.", "The hull is built from a list of measured and predicted phases of these elements, in the same method. Most of those were relaxed by a learned potential and then loosely by DFT, which in a few left the potential's cell as it was.", "The density takes Pm's mass number as 145.", "Our list of phases has no other structure of this formula, so none was compared.", "Pm is calculated as trivalent, with its 4f electrons held in the core, so their moment and levels are left out. Its PAW file is pslibrary's, regenerated with an added f projector that was set by agreement with VASP.", "Holding 4f in the core leaves false steps in formation energy from one lanthanide to the next. In our tests against measurement, and relative to La₂O₃, the sesquioxides in plain r²SCAN are bound too weakly by 0.4 eV for each Pr, 0.25 for Nd and 0.1 for Sm, and too strongly by up to 0.1 for Tb to Er and 0.2 for Tm. Gd's and Lu's, with 4f in the valence, are 0.15 and 0.2 too weak on that scale. The steps are smaller in alloys. The energy above the hull mostly cancels these steps. A frozen 4f shell overstates the lanthanides' contraction. In our r²SCAN tests against measured cells, insulators' volumes were typically 2% too large with Pr or Nd and 1 to 2% too small with Dy to Tm, against 0.5% too large with Y, La or Lu.", "Promethium has no stable isotope, so this crystal is radioactive.", "The gap in r²SCAN is usually too narrow, but the 4f levels that are left out, above all Pr's and Tb's, can really lie inside a wide gap, and make the real one narrower still.", "Its values with spin–orbit coupling are our DFT code's without it, plus the changes that VASP finds in r²SCAN, since our DFT code can't add it with our PAW files that hold 4f electrons in the core."], "values": {"formation_energy_eV_per_atom": -2.327, "energy_above_hull_meV_per_atom": 11, "band_gap_eV": 3.91, "gap_is_direct": false, "least_direct_gap_eV": 3.99, "density_g_per_cm3": 6.47, "volume_Å3_per_atom": 13.74, "magnetic_order_without_4f_moments": "none", "formation_energy_with_spin_orbit_eV_per_atom": -2.318, "band_gap_with_spin_orbit_eV": 3.9, "least_direct_gap_with_spin_orbit_eV": 3.98, "dimensions_of_bonding": 3, "is_polar": false, "nearest_neighbours_Å": {"Sb–O": 1.99, "Sn–O": 2.07, "Pm–O": 2.39}, "neighbours": {"Pm": "6 O at 2.39 Å [PmO₆ octahedron]", "Sn": "6 O at 2.07 Å [SnO₆ octahedron, angles 80 to 94°]", "Sb": "6 O at 1.99 Å [SbO₆ octahedron, angles 83 to 93°]", "O": "1 Sb at 1.99 Å, 1 Sn at 2.07 Å (Sb–O–Sn 98°) and 1 Pm at 2.39 Å"}, "shortest_distances_of_other_pairs_Å": {"Sn–Sb": 3.07, "Pm–Sn": 3.97, "Pm–Sb": 3.97}, "lowest_mixture_of_other_formulas": [{"formula": "PmSbO4", "space_group": "P2_1/c", "share_of_atoms": 0.667, "formation_energy_eV_per_atom": -2.574, "structure_is_by_analogy": true}, {"formula": "SnO2", "space_group": "P4_2/mnm", "share_of_atoms": 0.333, "formation_energy_eV_per_atom": -1.869, "structure_is_from": "the Materials Project"}], "energy_above_that_mixture_meV_per_atom": 11}, "structure": {"cell": {"a": 5.322, "c": 10.08}, "sites": [["Pm", "2b", 0, 0, 0], ["Sn", "2c", "1/3", "2/3", 0.25], ["Sb", "2d", "2/3", "1/3", 0.25], ["O", "12i", 0.0107, 0.3682, 0.6403]], "relaxed_in": "r²SCAN", "before_relaxation": {"source": "a calculated one from the Alexandria database", "space_group": "P-31c", "cell": {"a": 5.379, "c": 10.154}, "sites": [["Pm", "2b", 0, 0, 0], ["Sn", "2c", "1/3", "2/3", 0.25], ["Sb", "2d", "2/3", "1/3", 0.25], ["O", "12i", 0.0109, 0.3667, 0.6394]]}}, "notes_on_the_results": {"notes": ["Through its 6 O, Pm shares corners with 6 Sn and 6 Sb. Through its 6 O, Sn shares edges with 3 Sb, and corners with 6 Pm. Through its 6 O, Sb shares edges with 3 Sn, and corners with 6 Pm.", "The formation energy is relative to double hcp Pm, grey Sn, rhombohedral Sb and O₂ molecules.", "No moments survive from a start with parallel spins.", "The band gap is indirect, from a point near k = (0.34, 0.31, 0.41) to Γ. The least direct gap lies at Γ. Here k is in the reciprocal axes of the conventional cell.", "In VASP's r²SCAN, the gap with spin–orbit coupling is 3.90 eV, against 3.90 eV without it."]}, "run_times": {"relaxation_and_ground_state": ["The learned potential PET-OMat, first guess at the structure, which DFT may not use (18 atoms): 6 s on 4 vCPUs (AMD EPYC).", "Our DFT code, r²SCAN single point, 2 runs (18 atoms): 20 s (48 k-points, spin-polarised) and 31 s (196 k-points) on 4 vCPUs (Intel Xeon).", "Our DFT code, r²SCAN relaxation (18 atoms, 48 k-points, 5 steps): 20 s on 4 vCPUs (Intel Xeon).", "Our DFT code, r²SCAN single point with band energies, 3 runs (18 atoms, 48 k-points): from 17 s (bands at 15 k-points) to 24 s (bands at 36 k-points) on 4 vCPUs (Intel Xeon), summing to 62 s."]}}